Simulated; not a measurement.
{"formula": "Hf2TiN", "space_group": "Immm", "property": "electron–phonon coupling and superconductivity", "method": {"name": "Harmonic phonons and their coupling to the electrons by linear response in PBEsol, with spin–orbit coupling, and then the isotropic Eliashberg equations, with an assumed μ* of 0.13, the conventional value (arXiv:cond-mat/9604124), which we take at the phonons' root mean square energy", "program": "dft", "known_error": "In our tests on 11 heavy superconductors it gave 0.4 to 3.4 times the measured transition temperatures, and typically 0.8 times."}, "notes": ["The mesh of phonons stands for a supercell 12 Å wide. The electrons' smearing of 0.4 eV, with which the phonons were calculated, can hide a weak charge-density wave. For the sums over the Fermi surface, the phonons and their coupling were interpolated onto a much denser mesh.", "With an eighth of the points on the mesh for the Fermi surface, λ comes out within 1%. The full mesh's density of states is within 3% of the converged one. The phonons' own mesh wasn't refined. At q = (0, 0.5, 0.5) and q = (0.5, 0, 0.5) in the reciprocal axes of the cell that is given, where a distortion would double the primitive cell, the phonons are merely interpolated, so an instability there could be missed.", "A transition temperature of zero means that none was found down to 0.1 K.", "It's in PBEsol since we don't run r²SCAN's linear response with spin–orbit coupling."], "caution": "Some of these results are doubtful; see the notes after them.", "structure": {"cell": {"a": 3.268, "b": 4.086, "c": 9.719}, "sites": [["Hf", "4i", 0, 0, 0.3443], ["Ti", "2a", 0, 0, 0], ["N", "2d", 0.5, 0, 0.5]], "relaxed_in": "r²SCAN", "starting_structure": "a calculated one from the Alexandria database"}, "values": {"electron_phonon_coupling_lambda": 0.34, "lambda_by_the_element_that_moves": {"Hf": 0.2, "Ti": 0.1, "N": 0.04}, "three_lowest_branches_share_of_lambda_percent": 33, "most_strongly_coupled_share_of_the_zone_that_gives_half_of_lambda_percent": 40, "superconducting_temperature_K": 0.0, "superconducting_temperature_at_other_mu_star_K": {"0.10": 0.27, "0.16": 0}, "superconducting_temperature_anisotropic_K": 0.0, "sommerfeld_coefficient_with_phonon_enhancement_mJ_per_K2_per_mol_of_formula_units": 6.9, "states_of_both_spins_at_fermi_level_per_eV_per_atom": 0.55, "plasma_energy_eV": 3.7, "root_mean_square_fermi_speed_1e6_m_per_s": 0.38, "coupling_weighted_logarithmic_mean_phonon_energy_meV": 19, "coupling_weighted_root_mean_square_phonon_energy_meV": 28, "lambda_times_mean_square_phonon_energy_meV2": 270, "phonon_energy_below_which_half_of_lambda_lies_meV": 17, "highest_phonon_energy_meV": 80}, "ground_state": {"method": "r²SCAN", "program": "dft", "energy_above_hull_meV_per_atom": 60, "magnetic_order": "none"}, "notes_on_the_results": {"notes": ["The values aren't for the structure given, but for the one to which it relaxes again in PBEsol without spin–orbit coupling, where its volume is 2.1% smaller."]}, "run_times": {"this_property": ["PBEsol single point (4 atoms, 144 k-points): 4 s on 4 vCPUs (Intel Xeon).", "PBEsol relaxation, 2 runs (4 atoms, 6 steps): 12 s (576 k-points) and 78 s (3,840 k-points) on 4 vCPUs (Intel Xeon).", "PBEsol+SOC DFPT electron–phonon coupling with its ground state, Boltzmann resistivity and Eliashberg equations (4 atoms, 864 k-points, 32-point q-mesh, 16,384-point fine k- and q-mesh): 2.3 h on 60 vCPUs (Intel Xeon).", "Together these used 141 vCPU-hours."]}}